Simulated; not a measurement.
{"formula": "CrSnF4", "space_group": "I4_1md", "property": "magnetic ordering temperature, exchange couplings and magnons", "method": {"name": "r²SCAN+U (U = 1 eV on Cr) fit to collinear orders' energies, with a classical Monte Carlo", "program": "The DFT code and UppASD 6.0.2", "known_error": "On oxides and fluorides with a U it was mostly too low, and came within a quarter of the measured ordering temperature for 7 of 9 in our first test but only 1 of 11 in a second, where it gave 0.1 to 2 times the measured one, and it was far too high for a ferromagnetic iodide."}, "notes": ["The couplings are from the energies of collinear orders, with the relaxed crystal held. 13 runs were made, in cells of up to 24 atoms. The k-meshes have 30 to 64 points.", "The Curie–Weiss temperature is much rougher than an ordering temperature, and can have the wrong sign where couplings compete.", "A coupling's neighbours are the number of such pairs that an atom of its first site has, on average.", "With the same couplings, quantum spins S would have mean-field and Curie–Weiss temperatures (S + 1)/S times as large as these classical ones.", "With a U the couplings and magnons may still be too strong. Classical spins order too low, which can hide that in the temperature.", "The values leave out spin–orbit coupling.", "The remaining notes are on the crystal's structure and ground state.", "In our tests on five chlorides and bromides, the gap in r²SCAN with a U was up to 1.5 eV too narrow. We have tested no fluoride, whose gap may be several eV too narrow.", "r²SCAN+U can choose the wrong magnetic order, or give one to a crystal that really has none."], "caution": "The crystal's structure or ground state is in some doubt; see the notes after the results.", "structure": {"cell": {"a": 7.194, "c": 7.246}, "sites": [["Cr", "4a", 0, 0, 0], ["Sn", "4a", 0, 0, 0.4953], ["F", "8b", 0, 0.2758, 0.0296], ["F", "8b", 0, 0.3216, 0.4916]], "relaxed_in": "r²SCAN+U (U = 1 eV on Cr)", "starting_structure": "a calculated one from the Alexandria database"}, "values": {"curie_temperature_K": 33, "mean_field_temperature_K": 52, "curie_weiss_temperature_K": 52, "model_keeps_the_order": true, "magnon_bandwidth_meV": 13, "spin_wave_stiffness_meV_Å2": 17, "exchange_stiffness_pJ_per_m": 0.29, "mean_spins_with_what_they_induce_μB": {"Cr": 4.0}, "chief_couplings": [{"pair": "Cr–Cr", "distance_Å": 4.03, "neighbours": 4, "J_meV": 3.24}, {"pair": "Cr–Cr", "distance_Å": 6.52, "neighbours": 4, "J_meV": 0.06}, {"pair": "Cr–Cr", "distance_Å": 7.19, "neighbours": 2, "J_meV": 0.29}, {"pair": "Cr–Cr", "distance_Å": 7.19, "neighbours": 2, "J_meV": -0.07}, {"pair": "Cr–Cr", "distance_Å": 7.25, "neighbours": 2, "J_meV": -0.14}]}, "ground_state": {"method": "r²SCAN+U", "program": "dft", "energy_above_hull_meV_per_atom": 211, "magnetic_order": "ferromagnetic"}, "notes_on_the_results": {"notes": ["They are fitted to E = −Σ J e·e over pairs of unit vectors, so a positive J favours parallel spins. There are 6 couplings, out to 7.2 Å, which take in those of longer bonds. Of the couplings, 1 is too small to tell from none, and taken as none. The fit misses the energies by 0.01 meV per spin, where those energies span 13 meV per spin.", "All of one atom's couplings add up to: Cr +13.4 meV.", "In the model this order is stable against every small turn, so no spiral, canting or other order lies lower.", "The magnons are from linear spin-wave theory without anisotropy. Their stiffness is the geometric mean of three principal values that run from 8.7 to 24 meV Å².", "The remaining notes are on the crystal's structure and ground state.", "Another structure of this formula, one from Alexandria in space group C2/c, lies 129 meV per atom below the crystal."]}, "run_times": {"this_property": ["r²SCAN+U single point, 6 runs (spin-polarised): from 20 s (12 atoms, 4×4×4 k-mesh) to 61 s (24 atoms, 36 k-points) on 4 vCPUs (Intel Xeon), summing to 4.0 min.", "r²SCAN+U single point, 7 runs (24 atoms, spin-polarised): from 8 s (30 k-points) to 18 s (32 k-points) on 16 vCPUs, summing to 91 s.", "UppASD, classical Heisenberg Monte Carlo temperature scan with the model's ground state and spin waves (2 spins and 14 couplings per cell, supercells of some thousands of spins): 17 s on 16 vCPUs (Intel Xeon).", "Together these used 45 vCPU-minutes."]}}